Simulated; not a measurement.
{"formula": "Mg6CoVO8", "space_group": "P4/mmm", "property": "altermagnetism and spin splitting", "method": {"name": "r²SCAN+U (U = 2.3 eV on Co and 1 eV on V)", "program": "dft", "known_error": "Its classing of a given order agreed with a second analysis for all 137 antiferromagnets in our tests, so it is as sure as the calculated order and structure."}, "notes": ["In the calculated order, spins are opposed in all of the Co–V pairs at 4.23 Å and in all of the Co–Co pairs at 4.23 Å. The real crystal's pattern can be another.", "The remaining notes are on the crystal's structure and ground state.", "In our tests on oxides, the gap in r²SCAN with a U missed measured ones by 0.5 eV on average, and was about as often too wide as too narrow.", "r²SCAN+U can choose the wrong magnetic order, or give one to a crystal that really has none."], "caution": "The crystal's structure or ground state is in some doubt; see the notes after the results.", "values": {"is_altermagnet": false, "largest_spin_moment_within_a_sphere_μB": 2.56}, "structure": {"cell": {"a": 4.235, "c": 8.453}, "sites": [["Mg", "1a", 0, 0, 0], ["Mg", "1b", 0, 0, 0.5], ["Mg", "4i", 0, 0.5, 0.2484], ["Co", "1c", 0.5, 0.5, 0], ["V", "1d", 0.5, 0.5, 0.5], ["O", "2e", 0, 0.5, 0.5], ["O", "2f", 0, 0.5, 0], ["O", "2g", 0, 0, 0.25], ["O", "2h", 0.5, 0.5, 0.2478]], "relaxed_in": "r²SCAN+U (U = 2.3 eV on Co and 1 eV on V)", "starting_structure": "a calculated one from the Materials Project"}, "ground_state": {"method": "r²SCAN+U", "program": "dft", "energy_above_hull_meV_per_atom": 71, "magnetic_order": "antiferromagnetic"}, "notes_on_the_results": {"notes": ["It isn't an altermagnet, since a translation takes one spin's atoms to the other's, which makes the two spins' bands the same at every k-point. None of the orders that were searched is one.", "The remaining notes are on the crystal's structure and ground state.", "The lowest calculated mixture of competing phases rests on the fitted energy of Co, with which that metal's compounds are usually off by 0.1 eV for each of its atoms, and seldom by over 0.3. Alloys and other metal-rich compounds of Co are left out in r²SCAN+U, and one of them might lower the mixture."]}}